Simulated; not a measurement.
{"title": "Selective deposition: binding and first reactions of Ru(dmbd)(CO)₃ [tricarbonyl(2,3-dimethylbutadiene)ruthenium] on AlN(0001), with NH₂ on three in four of the top Al atoms and NH₃ on the rest", "notation": "A star marks what is bound to the surface. ·H marks a molecule or ligand that has taken up a hydrogen. dmbd is 2,3-dimethylbutadiene and CO is carbonyl.", "series": [{"series": "Selective deposition: Ru(dmbd)(CO)₃ [tricarbonyl(2,3-dimethylbutadiene)ruthenium] on each surface", "what_changes": "the surface"}, {"series": "Selective deposition: each precursor on AlN(0001), with NH₂ on three in four of the top Al atoms and NH₃ on the rest", "what_changes": "the precursor"}], "method": {"slab": "The slab was cut from the bulk crystal, with 4 bilayers, and H on three in four of the back's N atoms, which fills its bands. The lowest 2 bilayers and those H are held. The best arrangements from annealing with the learned potential PET-MAD-S were at most 0.01 eV lower in DFT. For this record DFT relaxed all but the 57 held atoms of the slab's 144 (Al₄₈N₆₀H₃₆), in a periodic cell of 10.75 by 10.75 Å at 120° (1.00 nm²) that is 32.5 Å high.", "dft": "Plane-wave PAW DFT, with a cutoff of 540 eV (around which the plane waves fade out), the Γ point alone, Gaussian smearing of 0.01 eV and a dipole correction. Each gas is one molecule in a box, at the same cutoff. Structures were converged on r²SCAN+rVV10's own forces, to 0.03 eV/Å unless a doubt says otherwise, by our optimiser, in which a learned potential only chooses the next point. Each energy is then a single point with a search for lower electronic states, magnetic ones included. The values in HSE06-D3(BJ), optB88-vdW, rev-vdW-DF2 and ωB97M-V are such single points on r²SCAN+rVV10's structures, and not those methods' own minima or saddles.", "search_for_poses": "Poses of the whole molecule were proposed by the learned potential PET-MAD-S 1.6.0 and another learned potential, from 240 starts and by brief heating. DFT relaxed 7 of the lowest. The bound state is the lowest that stayed whole, of those and of the reactions' own starts, and a lower one may exist.", "search_for_reactions": "The sorts of reaction were chosen by rule, from the molecule's groups and the face's sites. Each was searched with the potential PET-MAD (PET-MAD-S 1.6, learned from r²SCAN without spin), with D3(BJ) added, from many docked starts at a few sites of each kind and from the lowest poses, by climbing from half-made bonds and by driving them. A second search with a learned potential proposed further paths. DFT followed the likeliest paths of the likeliest sorts, going by their tops and by how firmly their products are held. A product is its own path's, and a lower one may lie at another site. A saddle has a negative curvature in DFT, and was followed down on both sides. No barrier was searched for between the gas, the bound state and a path's own start. A lower path, or another reaction altogether, may exist.", "warnings": "The optimiser's points go through the program's interface for dynamics, which can warn of a trajectory's energy whenever the search jumps to an unrelated structure. A real change of electronic state at a given structure shows against its single point, and is then listed as a doubt.", "states": "All of these are r²SCAN+rVV10's, unless a key names another method. An atom's number is its place in the cell, and a bonded neighbour is any atom within about 1.3 times the sum of the covalent radii, which at a saddle can be a mere contact. Energies count from the surface before the step, with any arriving gas far away. An imaginary wavenumber is from DFT's curvature along a direction that the optimiser's model gave, so its size is a lower limit. A slab's gap and edges are those of the whole thin slab at its k-points, surface states and underside included, so they aren't the material's own. Where a molecule has no bound empty level, its LUMO is a state of its box. The dipole is the whole cell's, and is positive where its positive end is on top. Lists of vibrations hold the other atoms still, and so can give a smaller imaginary one. Positions are those of the molecule and the atoms that hold it, with the vacuum along +z."}, "known_errors": ["This method's transition states missed our check against measurements: r²SCAN+rVV10 put 18 of 19, mostly of small molecules on silicon and metals, lower against the gas than experiments do, and was off by 0.38 eV on average (76% of their mean size, or 3.7 decades in a rate at 250 °C), and rev-vdW-DF2 by 0.30 eV (59%). A second check judged r²SCAN+rVV10's mean errors by pass marks that we fixed beforehand. Its measurements are mostly of small molecules, and its desorptions mostly of weakly bound ones, near 200 K. The 55 free-energy barriers to desorption from metals were 22% off, mostly too high, which passes, but is no better than guessing one value for all (rev-vdW-DF2 was 30% off, mostly too low, and misses). Without Au and Ag r²SCAN+rVV10's error is 32%, which would miss. The 31 on bare oxides and graphite were 18% off, which passes (rev-vdW-DF2 was 29% off, and misses). The 20 prefactors of desorption were 1.5 decades off, mostly too high, which only just passes, but is no better than guessing one value for all. The 16 free-energy barriers to a first reaction on metals were 26% off, mostly too low, which misses (rev-vdW-DF2 was 26% off, mostly too low, and misses). The 14 free-energy barriers to a layer's decomposition on metals were 51% off, mostly too high, which misses, and is no better than guessing one value for all (rev-vdW-DF2 was 50% off, and misses). The worst was four times too high, in a perfect layer that left its fragments no free site, and 3 more layers gave no value. The 10 chances that a precursor reacts at a collision were 4.2 decades off, too high in 8, which misses, and is no better than guessing one value for all (rev-vdW-DF2 was 4.0 decades off, too high in 8, and misses). About half of those references are our estimates from the dose that saturates a face, whereas the calculation is for its best site. The 12 chances that H₂ or CH₄ reacts at a collision with a metal were 1.6 decades off, too high in 12, which passes (rev-vdW-DF2 was 1.0 decades off, too high in 10, and passes). The 43 full layers' densities were 27% off, which misses. On metals the outcome was right for 42 of 43 molecules that react on heating, and 18 of 27 that leave whole, which misses. Another 5 of its slowest cases hadn't ended. No rate was checked for a precursor of Mo, Ru or Hf, on a native oxide, or for any precursor on a layer.", "In r²SCAN+rVV10, 39 bound states moved by 0.02 eV on average (1% of the binding), and by 0.2 eV at most. The tops of 34 fastest reactions moved by 0.11 eV (11% of the barrier): four were lower by 0.1 to 0.5 eV, and three were higher, the worst by 0.8 and 1.2 eV. Once a slower reaction's top fell by 0.5 eV, which made it the fastest. Both searches share their potentials and their rules for sites, so they can miss the same path.", "Outside the rates, energies are electronic ones, extrapolated to no smearing, with no zero-point, thermal or entropy terms and no spin–orbit coupling. They hold for this slab and coverage, and the slab's size wasn't varied for this case.", "The face is one ideal slab, without steps, defects or impurities other than any that its description names, and it carries one such molecule in each cell.", "These are calculated steps on ideal slabs, and no forecast of whether or where a film grows, even where the methods agree. A rule that we built on such steps called 22 of 50 published cases of selective deposition rightly (44%), where always saying “no selectivity” gets 25."], "doubts": ["Some of these results are doubtful; see the notes after them."], "binding": {"value": {"quantity": "adsorption energy, which is negative where it binds. With its sign turned it's the barrier to desorption, if none lies in the way of adsorption", "eV": {"r²SCAN+rVV10": -0.68, "HSE06-D3(BJ)": -0.68, "optB88-vdW": -0.8, "rev-vdW-DF2": -0.56, "ωB97M-V": -0.71}, "agreement": "The slab's 5 methods with dispersion agree on the sign, and span 0.24 eV, or 35% of r²SCAN+rVV10's value."}, "relaxed_poses_above_the_lowest_in_r²SCAN+rVV10_eV": "0.00, 0.01, 0.03, 0.04, 0.05, 0.30 (it reacted), 0.32 (it reacted). These are the relaxations' own energies, before any search for a lower magnetic state.", "held_by": "no bond or hydrogen bond, going by distances", "shortest_distances_Å": {"its O to the face's H": 2.5}, "states": {"the surface alone": {"bonded_neighbours_Å": {"H115": "N113 1.02", "H121": "N119 1.01"}, "bader_charges_e": {"H115": 0.38, "H121": 0.34}, "gap_eV": {"r²SCAN+rVV10": 2.89, "HSE06-D3(BJ)": 3.47}, "band_edges_from_the_vacuum_eV": {"r²SCAN+rVV10": {"highest_filled": -5.23, "lowest_empty": -2.34}, "HSE06-D3(BJ)": {"highest_filled": -5.87, "lowest_empty": -2.4}}, "dipole_e_Å": -0.85}, "the free molecule": {"bonded_neighbours_Å": {"Ru145": "C164 1.91, C162 1.91, C166 1.91, C151 2.20, C146 2.20, C149 2.21, C147 2.21", "H155": "C148 1.09", "O163": "C162 1.15"}, "bader_charges_e": {"Ru145": 0.87, "H155": 0.01, "O163": -1.19}, "homo_lumo_gap_eV": {"r²SCAN+rVV10": 4.22, "HSE06-D3(BJ)": 5.02}}, "the bound molecule": {"bonded_neighbours_Å": {"H115": "N113 1.02", "H121": "N119 1.01", "Ru145": "C162 1.91, C164 1.91, C166 1.91, C146 2.20, C151 2.20, C149 2.22, C147 2.22", "H155": "C148 1.09", "O163": "C162 1.15"}, "bader_charges_e": {"H115": 0.38, "H121": 0.35, "Ru145": 0.86, "H155": 0.03, "O163": -1.21, "sum over the atoms from the gas": -0.03}, "gap_eV": {"r²SCAN+rVV10": 2.86, "HSE06-D3(BJ)": 3.44}, "dipole_e_Å": -0.88}}, "vibrations": {"method": "r²SCAN+rVV10, harmonic, with imaginary wavenumbers written as negative", "moving_atoms": "C9H10O3Ru", "zero_point_energy_less_the_reactants_eV": 0.02, "wavenumbers_per_cm": [3193, 3192, 3125, 3114, 3113, 3112, 3080, 3078, 3010, 3008, 2089, 2036, 1997, 1511, 1507, 1493, 1491, 1474, 1466, 1435, 1406, 1398, 1351, 1277, 1204, 1050, 1045, 1026, 1005, 1004, 947, 932, 925, 823, 793, 728, 625, 591, 571, 536, 515, 508, 492, 478, 463, 461, 455, 448, 436, 398, 388, 358, 339, 207, 199, 178, 173, 102, 99, 84, 81, 77, 68, 47, 45, 33, 23, 16, 13]}, "positions_Å": "N113 1.85 0.08 16.92; H115 0.98 0.54 17.19; N119 1.93 6.36 16.93; H121 2.55 5.75 17.44; Ru145 3.87 2.48 21.39; C146 1.96 2.22 22.45; C147 1.99 1.30 21.35; C148 0.94 1.32 20.28; C149 3.10 0.40 21.32; C150 3.32 -0.58 20.21; C151 4.05 0.52 22.40; H152 1.21 3.01 22.39; H153 2.16 1.88 23.46; H154 0.51 2.32 20.19; H155 1.32 1.01 19.31; H156 0.13 0.64 20.56; H157 2.96 -0.22 19.25; H158 2.79 -1.51 20.43; H159 4.38 -0.83 20.11; H160 4.96 -0.05 22.30; H161 3.70 0.63 23.42; C162 3.22 3.92 20.34; O163 2.77 4.80 19.74; C164 5.41 2.15 20.31; O165 6.35 1.90 19.70; C166 4.73 3.49 22.77; O167 5.21 4.07 23.63"}, "reactions": [{"sort": "loss of its CO to the gas", "equation": "Ru(dmbd)(CO)₃ → Ru(dmbd)(CO)₂* + CO", "reacting_bonds": {"where_the_path's_search_began": "at an NH₂ bonded to one Al", "bonds_to_form": ["Ru145–N133"], "bonds_to_break": ["Ru145–C166"]}, "outcome": "One saddle was found on the path. The product has a lower form, which a learned potential found and DFT relaxed, and the way to it wasn't calculated.", "doubts": ["Some of these results are doubtful; see the notes after them."], "values": [{"quantity": "barrier, from the bound molecule to the highest saddle", "eV": {"r²SCAN+rVV10": 1.9, "HSE06-D3(BJ)": 1.87, "optB88-vdW": 1.76, "rev-vdW-DF2": 1.85, "ωB97M-V": 1.71}, "agreement": "The slab's 5 methods with dispersion span 0.19 eV, or 10% of r²SCAN+rVV10's value."}, {"quantity": "energy of the highest saddle, from the reactants apart", "eV": {"r²SCAN+rVV10": 1.22, "HSE06-D3(BJ)": 1.19, "optB88-vdW": 0.96, "rev-vdW-DF2": 1.29, "ωB97M-V": 1.0}, "agreement": "The slab's 5 methods with dispersion agree on the sign, and span 0.33 eV, or 27% of r²SCAN+rVV10's value."}, {"quantity": "reaction energy with all the products on the surface, from the reactants apart", "eV": {"r²SCAN+rVV10": 0.65, "HSE06-D3(BJ)": 0.6, "optB88-vdW": 0.45, "rev-vdW-DF2": 0.78, "ωB97M-V": 0.34}, "agreement": "The slab's 5 methods with dispersion agree on the sign, and span 0.44 eV, or 68% of r²SCAN+rVV10's value."}, {"quantity": "reaction energy with the by-product in the gas, from the reactants apart", "eV": {"r²SCAN+rVV10": 0.86, "HSE06-D3(BJ)": 0.82, "optB88-vdW": 0.72, "rev-vdW-DF2": 0.98, "ωB97M-V": 0.56}, "agreement": "The slab's 5 methods with dispersion agree on the sign, and span 0.42 eV, or 49% of r²SCAN+rVV10's value."}, {"quantity": "the same, with the product in its settled form", "eV": {"r²SCAN+rVV10": 0.63, "HSE06-D3(BJ)": 0.59, "optB88-vdW": 0.5, "rev-vdW-DF2": 0.75, "ωB97M-V": 0.31}, "agreement": "The slab's 5 methods with dispersion agree on the sign, and span 0.44 eV, or 70% of r²SCAN+rVV10's value."}, {"quantity": "desorption energy of the by-product, which includes the surface's relaxation afterwards, with no barrier searched for", "eV": {"r²SCAN+rVV10": 0.22, "HSE06-D3(BJ)": 0.22, "optB88-vdW": 0.28, "rev-vdW-DF2": 0.2, "ωB97M-V": 0.22}, "agreement": "The slab's 5 methods with dispersion agree on the sign, and span 0.08 eV, or 36% of r²SCAN+rVV10's value."}], "states": [{"state": "the path's start", "is": "a minimum", "energy_eV": -0.55, "lengths_Å": {"Ru145–N133": 4.57, "Ru145–C166": 1.91}, "bonded_neighbours_Å": {"N133": "H134 1.01, H135 1.01, Al93 1.85", "Ru145": "C164 1.91, C166 1.91, C162 1.91, C151 2.20, C146 2.21, C149 2.21, C147 2.22", "C166": "O167 1.15, Ru145 1.91"}, "bader_charges_e": {"N133": -1.52, "Ru145": 0.86, "C166": 1.0, "sum over the atoms from the gas": -0.02}, "gap_eV": {"r²SCAN+rVV10": 2.87, "HSE06-D3(BJ)": 3.45}, "dipole_e_Å": -0.7}, {"state": "the saddle", "is": "a saddle", "energy_eV": 1.22, "lengths_Å": {"Ru145–N133": 3.39, "Ru145–C166": 3.26}, "angles_deg": {"C166–Ru145–N133": 65}, "imaginary_wavenumber_per_cm": 43, "bonded_neighbours_Å": {"N133": "H134 1.01, H135 1.02, Al93 1.88", "Ru145": "C164 1.88, C162 1.88, C149 2.16, C147 2.18, C151 2.25, C146 2.25", "C166": "O167 1.13"}, "bader_charges_e": {"N133": -1.51, "Ru145": 0.76, "C166": 1.17}, "gap_eV": {"r²SCAN+rVV10": 2.37, "HSE06-D3(BJ)": 3.36}, "dipole_e_Å": -0.77}, {"state": "the path's end", "is": "a minimum", "energy_eV": 0.65, "lengths_Å": {"Ru145–N133": 2.46, "Ru145–C166": 5.1}, "bonded_neighbours_Å": {"N133": "H135 1.01, H134 1.02, Al93 1.92, Ru145 2.46", "Ru145": "C162 1.88, C164 1.88, C147 2.16, C149 2.17, C146 2.22, C151 2.22, N133 2.46", "C166": "O167 1.13"}, "bader_charges_e": {"N133": -1.47, "Ru145": 0.84, "C166": 1.2}, "gap_eV": {"r²SCAN+rVV10": 2.74, "HSE06-D3(BJ)": 3.13}, "dipole_e_Å": -1.02}, {"state": "the surface after the step", "is": "a minimum", "lengths_Å": {"Ru145–N133": 2.46}, "bonded_neighbours_Å": {"N133": "H135 1.01, H134 1.02, Al93 1.92, Ru145 2.46", "Ru145": "C162 1.88, C164 1.89, C147 2.16, C149 2.17, C146 2.22, C151 2.22, N133 2.46"}, "bader_charges_e": {"N133": -1.47, "Ru145": 0.84}, "gap_eV": {"r²SCAN+rVV10": 2.75, "HSE06-D3(BJ)": 3.15}, "band_edges_from_the_vacuum_eV": {"r²SCAN+rVV10": {"highest_filled": -5.38, "lowest_empty": -2.64}, "HSE06-D3(BJ)": {"highest_filled": -5.86, "lowest_empty": -2.71}}, "dipole_e_Å": -1.02}, {"state": "the leaving gas", "is": "a molecule of CO", "bonded_neighbours_Å": {"C166": "O167 1.13"}, "bader_charges_e": {"C166": 1.21}, "homo_lumo_gap_eV": {"r²SCAN+rVV10": 7.82, "HSE06-D3(BJ)": 9.19}}, {"state": "the settled product", "bonded_neighbours_Å": {"N133": "H134 1.02, H135 1.03, Al93 1.92, Ru145 2.43", "Ru145": "C162 1.88, C164 1.88, C149 2.17, C147 2.17, C146 2.22, C151 2.22, N133 2.43"}, "bader_charges_e": {"N133": -1.52, "Ru145": 0.84}, "gap_eV": {"r²SCAN+rVV10": 2.52, "HSE06-D3(BJ)": 2.87}, "dipole_e_Å": -1.14}], "vibrations_at_its_top": {"method": "r²SCAN+rVV10, harmonic, with imaginary wavenumbers written as negative", "moving_atoms": "C9H10O3Ru", "zero_point_energy_less_the_reactants_eV": -0.06, "wavenumbers_per_cm": [3207, 3197, 3130, 3122, 3121, 3112, 3093, 3091, 3019, 3016, 2151, 2028, 1968, 1517, 1513, 1495, 1492, 1470, 1464, 1420, 1403, 1402, 1364, 1311, 1212, 1043, 1043, 1014, 1010, 1005, 920, 892, 882, 768, 734, 729, 613, 595, 567, 518, 506, 500, 494, 488, 455, 441, 424, 347, 329, 302, 228, 226, 185, 170, 153, 126, 112, 96, 90, 77, 72, 62, 48, 44, 30, 21, 18, 14, -56]}, "positions_Å": {"the saddle": "Al93 7.15 0.00 15.11; N133 7.00 0.05 16.98; H134 7.27 0.89 17.46; H135 7.41 -0.76 17.45; Ru145 6.16 -0.38 20.24; C146 4.05 0.36 19.96; C147 4.28 -0.06 21.29; C148 3.47 -1.17 21.89; C149 5.36 0.57 22.01; C150 5.71 0.16 23.41; C151 6.09 1.58 21.34; H152 3.32 -0.19 19.37; H153 4.19 1.39 19.67; H154 2.97 -1.74 21.11; H155 4.07 -1.86 22.49; H156 2.70 -0.75 22.54; H157 5.63 -0.91 23.57; H158 5.04 0.66 24.11; H159 6.73 0.47 23.64; H160 6.96 1.98 21.85; H161 5.61 2.27 20.66; C162 5.78 -2.16 19.80; O163 5.51 -3.28 19.73; C164 7.78 -0.93 21.00; O165 8.71 -1.30 21.58; C166 8.65 1.66 19.72; O167 9.44 1.87 20.50", "the surface after the step": "Al93 7.13 -0.01 15.09; N133 7.10 0.12 17.01; H134 7.34 1.10 17.13; H135 7.91 -0.43 17.26; Ru145 6.85 -0.04 19.45; C146 4.68 0.15 19.88; C147 5.46 0.28 21.08; C148 5.26 -0.64 22.24; C149 6.43 1.33 21.08; C150 7.34 1.58 22.25; C151 6.54 2.12 19.89; H152 4.03 -0.72 19.83; H153 4.27 1.03 19.41; H154 4.80 -1.57 21.91; H155 6.19 -0.88 22.76; H156 4.58 -0.17 22.97; H157 7.64 0.66 22.76; H158 6.83 2.22 22.98; H159 8.24 2.10 21.93; H160 7.36 2.83 19.86; H161 5.64 2.46 19.38; C162 6.80 -1.90 19.69; O163 6.73 -3.01 19.99; C164 8.71 -0.01 19.78; O165 9.80 0.01 20.14"}, "notes_on_the_results": {"doubts": ["Another proposed path, which might be lower, came to nothing in DFT. What stays took another site.", "At the saddle none of the step's own bonds is clearly forming or breaking: each is either well beyond a bond's length or little changed by the unstable mode, in which C166 moves most. So it's either a very loose saddle or that of another motion on the way, such as a group's turning. Values that rest on it are this path's, and a better path may lie lower."]}}, {"sort": "addition of the face's N–H to its dmbd ligand and its Ru", "equation": "N–H* + Ru(dmbd)(CO)₃ → N–Ru(CO)₃(dmbd·H)*", "reacting_bonds": {"where_the_path's_search_began": "at an NH₂ bonded to one Al, with the proton of a neighbour, an NH₃ bonded to one Al", "bonds_to_form": ["H123–C146", "Ru145–N133"], "bonds_to_break": ["N122–H123"], "pairs_that_the_search_drew_together": ["H135–N122"], "bonds_free_to_break_or_stay": ["Ru145–C146", "N133–H135"]}, "outcome": "Two saddles were found on the path. DFT relaxed another start to a lower form of the product than the path's end, and that gives the reaction energy. No way to it was joined.", "values": [{"quantity": "barrier, from the bound molecule to the highest saddle", "eV": {"r²SCAN+rVV10": 2.63, "HSE06-D3(BJ)": 2.74, "optB88-vdW": 2.57, "rev-vdW-DF2": 2.6, "ωB97M-V": 2.77}, "agreement": "The slab's 5 methods with dispersion span 0.20 eV, or 8% of r²SCAN+rVV10's value."}, {"quantity": "energy of the highest saddle, from the reactants apart", "eV": {"r²SCAN+rVV10": 1.96, "HSE06-D3(BJ)": 2.06, "optB88-vdW": 1.77, "rev-vdW-DF2": 2.04, "ωB97M-V": 2.06}, "agreement": "The slab's 5 methods with dispersion agree on the sign, and span 0.29 eV, or 15% of r²SCAN+rVV10's value."}, {"quantity": "reaction energy with all the products on the surface, from the reactants apart", "eV": {"r²SCAN+rVV10": 1.28, "HSE06-D3(BJ)": 1.35, "optB88-vdW": 1.0, "rev-vdW-DF2": 1.35, "ωB97M-V": 1.51}, "agreement": "The slab's 5 methods with dispersion agree on the sign, and span 0.51 eV, or 40% of r²SCAN+rVV10's value."}], "notes": ["Where two minima follow each other on the path, the saddle between them wasn't located. They can differ in conformation or in bonding."], "states": [{"state": "saddle 2", "is": "a saddle", "energy_eV": 1.96, "lengths_Å": {"H123–C146": 1.34, "Ru145–N133": 2.32, "N122–H123": 1.59, "H135–N122": 2.05, "Ru145–C146": 2.3, "N133–H135": 1.03}, "angles_deg": {"N122–H123–C146": 137, "Ru145–C146–H123": 67, "C146–Ru145–N133": 105, "H135–N133–Ru145": 87}, "imaginary_wavenumber_per_cm": 1001, "bonded_neighbours_Å": {"N122": "H124 1.02, H125 1.03, Al90 1.90", "H123": "C146 1.34", "N133": "H135 1.03, H134 1.03, Al93 1.94, Ru145 2.32", "H135": "N133 1.03", "Ru145": "C164 1.86, C162 1.93, C166 1.96, C147 2.15, C146 2.30, N133 2.32", "C146": "H153 1.09, H152 1.09, H123 1.34, C147 1.49, Ru145 2.30"}, "bader_charges_e": {"N122": -1.49, "H123": 0.25, "N133": -1.48, "H135": 0.39, "Ru145": 0.95, "C146": -0.25, "sum over the atoms from the gas": 0.21}, "gap_eV": {"r²SCAN+rVV10": 2.57, "HSE06-D3(BJ)": 3.31}, "dipole_e_Å": -0.83, "other_bonds_since_the_reactants": "Ru145–C149 and Ru145–C151 parted"}, {"state": "the products together on the surface", "bonded_neighbours_Å": {"N122": "H124 1.02, H135 1.03, H125 1.04, Al90 1.93", "H123": "C146 1.09", "N133": "H134 1.04, Al93 1.93, Ru145 2.07", "H135": "N122 1.03", "Ru145": "C164 1.85, C162 1.94, C166 1.96, C147 2.25, N133 2.07", "C146": "H153 1.09, H123 1.09, H152 1.10, C147 1.52"}, "bader_charges_e": {"N122": -1.43, "H123": -0.01, "N133": -1.57, "H135": 0.43, "Ru145": 0.96, "C146": 0.03}, "gap_eV": {"r²SCAN+rVV10": 2.25, "HSE06-D3(BJ)": 2.97}, "dipole_e_Å": -1.05}]}], "rates": {"about": "Rates are by transition-state theory, from each named method's energies on r²SCAN+rVV10's structures, with a value for each temperature. The spread is the range of the methods' logarithms. rev-vdW-DF2 and optB88-vdW are close kin, so their agreement shows little. Gases are ideal, with their translation, rigid rotation, symmetry number and spin. Calculated vibrations are r²SCAN+rVV10's harmonic ones, of the whole molecule and of the surface's light atoms that it engages. A small imaginary one counts as real, and any under 50 cm⁻¹ is raised to that. Estimated vibrations come from a rule of ours, which turns a gas's rigid motions into soft vibrations and is fitted to calculated ones, so their prefactors are only typical ones. On 919 calculated states, most of them outside that fit, it misses the free energy's thermal part by 12% on average (about 13-fold in a rate at 280 °C), and by far more with bulky ligands, so it's shifted to match a like calculated state where there is one. Every site is taken to cover 0.2 nm², to match the calculated one, to ignore its neighbours and to trap each molecule that strikes it while it's empty. Desorption follows from that by detailed balance. “At once” marks a constant over kT/h, about 10¹³ s⁻¹, where this theory fails and no spread is given. A reaction's rate is how fast an unreacted site is converted for good, if that were its only reaction. A product can fall back until its by-product leaves, or until a further step uses it up, which is assumed to take a second. Only the time that a site spends unreacted is counted, so a rate can exceed that step's. The rate includes the wait for a molecule, so it can't exceed the collisions, and methods that all reach that limit may still differ on the barrier. Tunnelling, other conformers and a weakly bound molecule's free gliding are left out, so the spread isn't the whole error. These are single steps on an ideal face, and not rates of growth.", "celsius": [150, 250, 350, 450], "gas_pressure_Pa": 10, "log10_collisions_with_a_site_per_second": [4.2, 4.1, 4.1, 4.1], "the_whole_molecule": {"vibrations": "calculated", "entropy_of_adsorption_J_per_mol_K_at_250_C_and_1_bar": -192, "desorption": {"log10_rate_constant_per_second": {"r²SCAN+rVV10": [11.2, 12.5, "at once", "at once"], "rev-vdW-DF2": [12.5, "at once", "at once", "at once"], "optB88-vdW": [9.7, 11.3, 12.3, 13.1], "HSE06-D3(BJ)": [11.1, 12.4, "at once", "at once"], "ωB97M-V": [10.8, 12.2, 13.1, "at once"], "spread": [2.8, null, null, null]}}, "log10_share_of_sites_taken_if_it_did_not_react": {"r²SCAN+rVV10": [-7.0, -8.3, -9.2, -9.9], "rev-vdW-DF2": [-8.3, -9.4, -10.2, -10.7], "optB88-vdW": [-5.5, -7.1, -8.2, -9.0], "HSE06-D3(BJ)": [-6.9, -8.3, -9.2, -9.8], "ωB97M-V": [-6.6, -8.0, -9.0, -9.6], "spread": [2.8, 2.3, 2.0, 1.7]}}, "reactions": [{"equation": "Ru(dmbd)(CO)₃ → Ru(dmbd)(CO)₂* + CO", "vibrations": "calculated", "over_its_transition_state_from_the_bound_molecule": {"log10_rate_constant_per_second": {"r²SCAN+rVV10": [-8.2, -3.9, -1.0, 1.1], "rev-vdW-DF2": [-7.6, -3.4, -0.6, 1.5], "optB88-vdW": [-6.5, -2.6, 0.1, 2.1], "HSE06-D3(BJ)": [-7.8, -3.6, -0.7, 1.3], "ωB97M-V": [-5.9, -2.1, 0.5, 2.4], "spread": [2.3, 1.8, 1.5, 1.3]}}, "log10_reverse_rate_constant_per_second": {"r²SCAN+rVV10": [5.5, 6.8, 7.7, 8.3], "rev-vdW-DF2": [6.2, 7.4, 8.2, 8.8], "optB88-vdW": [6.2, 7.4, 8.2, 8.7], "HSE06-D3(BJ)": [5.3, 6.7, 7.6, 8.2], "ωB97M-V": [4.5, 6.0, 7.0, 7.7], "spread": [1.7, 1.4, 1.2, 1.1]}, "desorption_of_its_by_product": {"log10_rate_constant_per_second": {"r²SCAN+rVV10": [12.2, 12.5, 12.7, 12.8], "rev-vdW-DF2": [12.4, 12.7, 12.8, 12.9], "optB88-vdW": [11.5, 11.9, 12.2, 12.4], "HSE06-D3(BJ)": [12.1, 12.4, 12.6, 12.8], "ωB97M-V": [12.2, 12.5, 12.7, 12.8], "spread": [0.9, 0.8, 0.6, 0.5]}}, "log10_chance_that_a_colliding_molecule_reacts_before_it_leaves": {"r²SCAN+rVV10": [-19.3, -16.4, -14.3, -12.8], "rev-vdW-DF2": [-20.1, -17.0, -14.8, -13.3], "optB88-vdW": [-16.2, -13.8, -12.2, -11.0], "HSE06-D3(BJ)": [-18.9, -16.0, -14.0, -12.6], "ωB97M-V": [-16.7, -14.3, -12.6, -11.3], "spread": [3.9, 3.2, 2.6, 2.3]}, "log10_rate_per_site_per_second_if_it_were_the_only_reaction": {"r²SCAN+rVV10": [-15.1, -12.2, -10.2, -8.7], "rev-vdW-DF2": [-15.9, -12.8, -10.7, -9.2], "optB88-vdW": [-12.0, -9.7, -8.1, -6.9], "HSE06-D3(BJ)": [-14.7, -11.9, -9.9, -8.5], "ωB97M-V": [-12.5, -10.1, -8.4, -7.2], "spread": [3.9, 3.1, 2.6, 2.3]}}, {"equation": "N–H* + Ru(dmbd)(CO)₃ → N–Ru(CO)₃(dmbd·H)*", "note": "By r²SCAN+rVV10 at 150 °C its product mostly falls back, so its rate rests on the assumed further step, and would be higher if that is quicker.", "vibrations": "calculated and estimated", "over_its_transition_state_from_the_bound_molecule": {"log10_rate_constant_per_second": {"r²SCAN+rVV10": [-16.3, -10.5, -6.5, -3.6], "rev-vdW-DF2": [-15.9, -10.1, -6.2, -3.4], "optB88-vdW": [-15.5, -9.8, -6.0, -3.2], "HSE06-D3(BJ)": [-17.5, -11.5, -7.3, -4.4], "ωB97M-V": [-17.9, -11.7, -7.6, -4.5], "spread": [2.4, 1.9, 1.6, 1.3]}}, "log10_rate_per_site_per_second_if_it_were_the_only_reaction": {"r²SCAN+rVV10": [-31.4, -28.3, -26.2, -24.6], "rev-vdW-DF2": [-32.2, -29.0, -26.8, -25.1], "optB88-vdW": [-28.1, -25.6, -23.9, -22.7], "HSE06-D3(BJ)": [-32.2, -29.0, -26.8, -25.1], "ωB97M-V": [-34.0, -30.5, -28.0, -26.2], "spread": [5.9, 4.9, 4.1, 3.5]}}]}, "notes_on_the_results": {"doubts": ["The slab is undoped, so the field of the crystal's spontaneous polarisation isn't screened by carriers. Its lowest empty level lies at its back, which narrows its gap and can take an adsorbate's electron."]}, "run_times": ["placing of the adsorbate's starts, by geometry alone: 6 s on 4 vCPUs (AMD EPYC).", "relaxations with a learned potential, and not DFT, 2 runs (167 atoms): 2 to 65 s each on one shared H100.", "anneals by molecular dynamics, and relaxations with a learned potential, and not DFT, 4 runs (165 to 167 atoms): 52 to 103 s each on one shared H100.", "search for poses with the learned potential PET-MAD-S 1.6.0 and D3 (167 atoms): 2,679 s on 16 vCPUs (AMD EPYC).", "r²SCAN+rVV10 relaxation, with the learned potential PET-MAD choosing the steps, 18 runs (144 to 167 atoms): 33 to 593 s each on 16 vCPUs (AMD EPYC, Intel Xeon).", "r²SCAN+rVV10 single point, with a search for lower electronic states, 25 runs (144 to 167 atoms): 53 to 290 s each on 16 vCPUs (AMD EPYC, Intel Xeon).", "r²SCAN+rVV10 relaxation of a molecule in the DFT code, with the learned potential PET-MAD choosing the steps (23 atoms): 43 s on 16 vCPUs (AMD EPYC).", "r²SCAN+rVV10 single point of a molecule in the DFT code, with a search for lower electronic states (23 atoms): 45 s on 16 vCPUs (AMD EPYC).", "search for the step's paths with the learned potential PET-MAD and D3(BJ), 2 runs (167 atoms): 6,862 to 7,619 s each on 16 vCPUs (Intel Xeon).", "first guesses at the step's saddles with the learned potential PET-MAD and D3(BJ), 2 runs (167 atoms): 771 to 784 s each on 16 vCPUs (Intel Xeon).", "searches for saddles and their ends with a learned potential, and not DFT, 6 runs (167 atoms): 37 to 377 s each on one shared H100.", "turning groups about their bonds, with no energies, 2 runs: 3 to 6 s each on 4 vCPUs (AMD EPYC, Intel Xeon).", "checks of the proposed structures with the learned potential PET-MAD and D3(BJ), 2 runs (167 atoms): 251 to 425 s each on 8 vCPUs (AMD EPYC).", "r²SCAN+rVV10 search for saddles and their ends in the DFT code, with the learned potential PET-MAD choosing the steps, 3 runs (167 atoms): 2,608 to 12,886 s each on 32 vCPUs (Intel Xeon).", "r²SCAN+rVV10 relaxation of a molecule in the DFT code, with the learned potential PET-MAD choosing the steps, 2 runs (2 atoms): 24 to 32 s each on 8 vCPUs (Intel Xeon).", "r²SCAN+rVV10 single point of a molecule in the DFT code, with a search for lower electronic states, 2 runs (2 atoms): 30 to 43 s each on 8 vCPUs (Intel Xeon).", "rev-vdW-DF2 single point, with a search for lower electronic states, 4 runs (144 to 167 atoms): 34 to 158 s each on 16 vCPUs (AMD EPYC, Intel Xeon).", "optB88-vdW single point, with a search for lower electronic states, 4 runs (144 to 167 atoms): 40 to 82 s each on 16 vCPUs (AMD EPYC, Intel Xeon).", "HSE06-D3(BJ) single point, with a search for lower electronic states, 3 runs (165 to 167 atoms): 262 to 435 s each on 16 vCPUs (AMD EPYC, Intel Xeon).", "ωB97M-V single point, with a search for lower electronic states, 3 runs (165 to 167 atoms): 480 to 1,441 s each on 16 vCPUs (AMD EPYC, Intel Xeon).", "rev-vdW-DF2 single point of a molecule in the DFT code, with a search for lower electronic states (23 atoms): 19 s on 16 vCPUs (AMD EPYC).", "optB88-vdW single point of a molecule in the DFT code, with a search for lower electronic states (23 atoms): 19 s on 16 vCPUs (AMD EPYC).", "HSE06-D3(BJ) single point of a molecule in the DFT code, with a search for lower electronic states (23 atoms): 10 s on one H200.", "ωB97M-V single point of a molecule in the DFT code, with a search for lower electronic states (23 atoms): 23 s on one H200.", "rev-vdW-DF2 single point of a molecule in the DFT code, with a search for lower electronic states, 2 runs (2 atoms): 26 to 43 s each on 8 vCPUs (Intel Xeon).", "optB88-vdW single point of a molecule in the DFT code, with a search for lower electronic states, 2 runs (2 atoms): 26 to 43 s each on 8 vCPUs (Intel Xeon).", "HSE06-D3(BJ) single point of a molecule in the DFT code, with a search for lower electronic states, 2 runs (2 atoms): 23 to 44 s each on 8 vCPUs (Intel Xeon).", "ωB97M-V single point of a molecule in the DFT code, with a search for lower electronic states, 2 runs (2 atoms): 51 to 83 s each on 8 vCPUs (Intel Xeon).", "HSE06-D3(BJ) single point, with a search for lower electronic states (144 atoms): 11 s on one H200.", "ωB97M-V single point, with a search for lower electronic states (144 atoms): 24 s on one H200.", "rev-vdW-DF2 single points on 4 structures in the DFT code, with a search for lower electronic states, 2 runs (167 atoms): 224 to 1,487 s each on 16 vCPUs (AMD EPYC, Intel Xeon).", "optB88-vdW single points on 4 structures in the DFT code, with a search for lower electronic states, 2 runs (167 atoms): 160 to 252 s each on 16 vCPUs (AMD EPYC, Intel Xeon).", "HSE06-D3(BJ) single points on 4 structures in the DFT code, with a search for lower electronic states, 2 runs (167 atoms): 626 to 795 s each on 16 vCPUs (AMD EPYC).", "ωB97M-V single points on 4 structures in the DFT code, with a search for lower electronic states, 2 runs (167 atoms): 2,780 to 2,948 s each on 16 vCPUs (AMD EPYC).", "r²SCAN+rVV10 search for saddles and their ends in the DFT code, with the learned potential PET-MAD choosing the steps, 3 runs (167 atoms): 1,710 to 3,928 s each on 16 vCPUs (Intel Xeon).", "rev-vdW-DF2 single points on 3 structures in the DFT code, with a search for lower electronic states (167 atoms): 214 s on 16 vCPUs (Intel Xeon).", "optB88-vdW single points on 3 structures in the DFT code, with a search for lower electronic states (167 atoms): 137 s on 16 vCPUs (AMD EPYC).", "HSE06-D3(BJ) single points on 3 structures in the DFT code, with a search for lower electronic states (167 atoms): 1,431 s on 16 vCPUs (Intel Xeon).", "ωB97M-V single points on 3 structures in the DFT code, with a search for lower electronic states (167 atoms): 5,485 s on 16 vCPUs (Intel Xeon).", "r²SCAN+rVV10 force constants by finite differences in the DFT code, 20 runs (23 to 167 atoms): 180 to 1,279 s each on 16 vCPUs (AMD EPYC, Intel Xeon).", "r²SCAN+rVV10 force constants by finite differences in the DFT code (2 atoms): 73 s on 8 vCPUs (Intel Xeon)."]}